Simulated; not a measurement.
{"formula": "InNbO4", "space_group": "P2/c", "property": "surface energy and band edges", "of": {"face": "(0 1 0)", "termination": "2 O, with In at 0.36 Å beneath it as cut"}, "method": {"name": "r²SCAN on a slab, with HSE06 for the band edges that are marked so", "program": "dft", "known_error": "In our tests on ten faces, ionisation energies were on average 0.4 eV off in HSE06 and 0.8 in r²SCAN, and up to 1.1 and 1.7 too low (MgO), and seven faces' affinities 0.3 and 0.4 eV off on average, and up to 0.9 and 1.2; the surface energy is untested."}, "notes": ["The cut breaks 16.0 In–O (2.24 Å) bonds per nm², for the two new faces together.", "The slab is bare and stoichiometric. A learned potential (PET-OMat) chose its cut and starting positions, from which r²SCAN relaxed it, with its middle held. A reconstruction may have been missed.", "The remaining notes are on the crystal's structure and ground state.", "In a wide-gap oxide of Ti, V, Nb, Ta, Mo or W, the gap in r²SCAN is typically 0 to 15% below the measured edge of absorption, by our tests."], "structure": {"cell": {"a": 4.859, "b": 5.797, "c": 5.153, "beta": 91.02}, "sites": [["In", "2e", 0, 0.1812, 0.25], ["Nb", "2f", 0.5, 0.6783, 0.25], ["O", "4g", 0.2404, 0.1188, 0.5985], ["O", "4g", 0.2851, 0.3974, 0.0615]], "relaxed_in": "r²SCAN", "starting_structure": "a measured one from the Crystallography Open Database", "slab": {"atoms": 36, "thickness_A": 17.4, "surface_cell": {"a": 4.86, "b": 5.15, "gamma": 91.0}}}, "values": {"surface_energy_J_per_m2": 0.9, "ionisation_energy_eV": 7.2, "electron_affinity_eV": 3.43, "ionisation_energy_hse06_eV": 7.92, "electron_affinity_hse06_eV": 3.11, "gap_at_face_eV": 3.77, "tensile_surface_stress_averaged_over_directions_N_per_m": 1.5, "outer_atoms_move_out_from_slab_middle_A": {"O": 0.02}}, "ground_state": {"method": "r²SCAN", "program": "dft", "energy_above_hull_meV_per_atom": 0, "magnetic_order": "none"}, "run_times": {"this_property": ["The learned potential PET-OMat, first guess at the structure, which DFT may not use (12 atoms): 7 s on 4 vCPUs (Intel Xeon).", "The learned potential PET-OMat, screening and relaxations of candidate slabs, 3 runs (at most 128 atoms): from 51 s (1 face) to 4.0 min (14 faces) on 16 vCPUs, summing to 5.8 min.", "r²SCAN relaxation in a fixed cell, 6 runs (cell with vacuum): from 28 s (24 atoms, 12 k-points, 8 steps) to 2.0 min (72 atoms, 9 k-points, 5 steps) on 16 vCPUs (AMD EPYC), summing to 5.7 min.", "r²SCAN single point, 7 runs: from 8 s (24 atoms, 9 k-points, cell with vacuum) to 57 s (48 atoms, 4 k-points, cell with vacuum) on 4 vCPUs, summing to 2.4 min.", "r²SCAN single point, 5 runs (cell with vacuum): from 6 s (24 atoms, 20 k-points) to 39 s (72 atoms, 9 k-points) on 16 vCPUs (AMD EPYC), summing to 82 s.", "r²SCAN single point with band energies, 3 runs (cell with vacuum): from 27 s (36 atoms, 20 k-points, bands at 38 k-points) to 3.0 min (72 atoms, 9 k-points, bands at 20 k-points) on 16 vCPUs, summing to 4.1 min.", "r²SCAN single point with band energies, 2 runs (12 atoms, bands at 1 k-point): 11 s (36 k-points) and 12 s (54 k-points) on 4 vCPUs (Intel Xeon).", "HSE06 single point with band energies (12 atoms, 36 k-points, bands at 7 k-points): 36 s on 16 vCPUs (Intel Xeon).", "HSE06 single point, 3 runs (cell with vacuum): from 47 s (24 atoms, 9 k-points) to 6.9 min (48 atoms, 4 k-points) on 16 vCPUs (AMD EPYC), summing to 8.9 min.", "Together these used 7.3 vCPU-hours.", "These runs were for 3 cuts of its faces together."]}}